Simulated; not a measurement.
{"step": "H in the O vacancy → the vacancy + H on a nearby anion, in a cell of charge +1", "site": "a vacancy of O", "place": "1.8 Å into the amorphous Al₂O₃ from interface 1, the upper As-terminated (001) face of GaAs under Al₂O₃", "stack": "Al₂O₃ on As-terminated GaAs(001)", "series": ["the reactions of one O vacancy (at O189, a vacancy of O) in a stack of Al₂O₃ on As-terminated GaAs(001), by the reagent", "the step H in the O vacancy → the vacancy + H on a nearby anion, in a cell of charge +1, at the O vacancy of amorphous Al₂O₃ in a stack of Al₂O₃ on As-terminated GaAs(001), by its depth at interface 1, the upper As-terminated (001) face of GaAs under Al₂O₃"], "model": "The clean cell has 242 atoms and is 11.3 × 11.3 Å in the plane. It repeats 19 Å of GaAs and 12 Å of amorphous Al₂O₃, with no vacuum. The cell is a periodic stack of 19 Å of GaAs(001), at its own r²SCAN lattice in the plane, and 12 Å of amorphous Al₂O₃, of about 3.1 g/cm³. The channel's two faces have 12 As–Al and 4 As–H bonds, and 4 As–As between their own atoms. The film has just enough oxygen to close every shell. The learned potentials NEP89 and PET-MAD melted the film and cooled it over about 110 ps, with restraints that kept the faces' chosen bonds, the layers and a small dipole, and kept it from crystallising. It was chosen from several such quenches for a clean gap and a weak field in the channel, in r²SCAN. r²SCAN made and undid 24 defects in it, to let it settle, and relaxed its atoms and its period. A real interface has many local structures, and this is only one model. Its faces' As was allowed to bond to the film's metal but not to O, which sets a large dipole. Eight As atoms there are threefold. In HSE06 the film's bands, and probably its defects' levels with them, lie 1.0 eV lower against the channel than on a cation-terminated (001) face, and the barrier for electrons is 0.4 eV in place of 1.4. Measured barriers are nearer the latter.", "method": "Plane-wave PAW DFT in our DFT code, with waves that fade out about a cutoff of 510 eV and end at 561, the one k-point (¼, ¼, ¼) and 0.01 eV of Gaussian smearing. A model of springs sketched routes for this step, with its possible partners and the sides from which they meet. A learned potential followed those, and proposed 4 routes. The meta-GGA r²SCAN took a single point at each one's top, and relaxed the ends of the lowest 2, with all atoms free in a fixed lattice. It ran a climbing-image nudged elastic band of five inner images on 1 of them. That path dipped under an end, so it was run again from the dip. The screened hybrid HSE06 then relaxed that route's ends and band again. The values in the double range-separated hybrid HISS are single points on HSE06's structures. A charge's periodic images are removed by this study's own solution of Komsa and Pasquarello's model for layered dielectrics. A band edge is the bulk's in the same functional, lined up by the potential in its layer. Every functional's start, top and end were solved with a search for lower electronic states. This is one step at one site of one model, and another mechanism can be lower. The energies have no vibrations, tunnelling or temperature.", "known_errors": "Against 10 measured activation energies of H₂'s reaction with dangling bonds and of the H's loss, with zero-point terms, HSE06 was 0.35 eV off on average (16% of their size). That missed our marks, but beat predicting no change between like cases. The others' mean misses were: HISS 0.36 eV (17%), r²SCAN 0.39 eV (18%). At the Si and Ge of a channel, its barriers counted from H₂ in the gas were on average 0.33 eV too low (21%), and its energies to free an H atom 0.48 eV too high (18%). Some of the measured barriers count from H₂ dissolved in the oxide, which could move that first error by 0.1 eV (6%) either way. Those are all in Si, SiGe, SiC or SiO₂, and no other material's, passivant's or step's energy was checked. In 162 cases drawn at random, a wider search from another seed found a top over 0.1 eV lower in r²SCAN for 11, by up to 1.05 eV (65% of its barrier). In 124 cases, VASP's r²SCAN barrier on the same structures differed by 0.01 eV on average (0.9%).", "conventions": "The reaction energy is the end's less the start's. Each is this route's own local minimum, with the reactants or the products side by side, and their lowest form can lie well under it. Atoms keep their numbers in the clean stack, but for added ones and the site's own H, which follow those, and z runs across the layers. Each near atom is given in one periodic image, so a bond may cross the cell's edge. An IAO charge is an atom's charge in our DFT code's intrinsic atomic orbitals. This thin cell's gap is wider than the bulk's, so it can hold a carrier on atoms that it would leave in a thick layer.", "bonds_in_HSE06": {"broken": ["Al119–H243", "Al242–H243"], "formed": ["Al119–Al242", "O172–Al190", "O228–H243"]}, "barrier_eV": {"HSE06": 1.98, "HISS": 2.29, "r²SCAN": 2.01}, "reverse_barrier_eV": {"HSE06": 0.97, "HISS": 1.07, "r²SCAN": 0.81}, "reaction_energy_eV": {"HSE06": 1.02, "HISS": 1.21, "r²SCAN": 1.19}, "agreement_of_the_functionals": {"spread_of_the_barrier": "0.31 eV, or 16% of HSE06's barrier", "all_give_the_reaction_energy_one_sign": true}, "paths": {"HSE06": {"distance_along_it_angstrom": [0.0, 0.7, 1.38, 2.05, 2.85, 3.91, 4.84], "uncorrected_energy_eV": [0.0, 0.12, 0.82, 1.98, 1.4, 1.26, 1.01], "lengths_angstrom": {"Al119–Al242": [3.1, 3.09, 2.96, 2.8, 2.65, 2.61, 2.59], "Al119–H243": [1.66, 1.66, 1.73, 2.07, 2.64, 3.25, 3.85], "O172–Al190": [2.72, 2.25, 2.18, 2.16, 2.09, 2.07, 2.07], "O188–H243": [2.78, 2.7, 2.62, 2.59, 2.67, 2.08, 2.54], "O228–H243": [3.27, 2.82, 2.12, 1.32, 0.98, 0.98, 1.01], "Al242–H243": [1.77, 1.77, 1.78, 1.98, 2.33, 2.55, 3.23]}}, "r²SCAN": {"distance_along_it_angstrom": [0.0, 0.68, 1.28, 2.06, 2.85, 3.7, 4.48], "uncorrected_energy_eV": [0.0, 0.12, 0.67, 2.0, 1.59, 1.39, 1.18], "lengths_angstrom": {"Al119–Al242": [3.09, 3.08, 2.98, 2.78, 2.65, 2.61, 2.59], "Al119–H243": [1.66, 1.65, 1.7, 2.1, 2.75, 3.36, 3.85], "O172–Al190": [2.74, 2.27, 2.22, 2.18, 2.09, 2.09, 2.09], "O188–H243": [2.77, 2.7, 2.63, 2.59, 2.43, 2.12, 2.55], "O228–H243": [3.25, 2.82, 2.22, 1.3, 0.99, 0.98, 1.01], "Al242–H243": [1.76, 1.76, 1.77, 1.99, 2.32, 2.65, 3.23]}}}, "hydrogen's_vibrations_in_r²SCAN": {"moving_atoms_with_all_others_held": ["H243"], "harmonic_modes_per_cm": {"start": [657, 1034, 1787], "top": ["1258i", 903, 1435], "end": [875, 1237, 2740]}, "zero_point_energy_to_add_eV": {"barrier": {"H": -0.071, "D": -0.05}, "reverse_barrier": {"H": -0.156, "D": -0.11}, "reaction_energy": {"H": 0.085, "D": 0.06}}}, "rates": {"about": "Estimates as (kT/h) exp(−barrier/kT), with any zero-point term above, and with no entropy or tunnelling. They are for atoms that already lie as at that end, so the supply of a reactant isn't in them. A barrier under 0.15 eV has none, nor has a path with no top between its ends, or an end that is held or that lies over a dip. The isotope ratio is from the harmonic partition functions of the modes above. An error of 0.1 eV is a factor of 18 at 125 °C, and of 6 at 400 °C.", "forward at 125 °C": {"log10_per_second": {"HSE06": -11.2, "HISS": -15.2, "r²SCAN": -11.6}, "spread_in_decades": 4.0, "rate_over_that_with_D_for_every_moving_H": 2.0}, "forward at 400 °C": {"log10_per_second": {"HSE06": -1.1, "HISS": -3.5, "r²SCAN": -1.4}, "spread_in_decades": 2.4, "rate_over_that_with_D_for_every_moving_H": 1.6}, "reverse at 125 °C": {"log10_per_second": {"HSE06": 2.6, "HISS": 1.3, "r²SCAN": 4.6}, "spread_in_decades": 3.3, "rate_over_that_with_D_for_every_moving_H": 3.8}, "reverse at 400 °C": {"log10_per_second": {"HSE06": 7.1, "HISS": 6.3, "r²SCAN": 8.3}, "spread_in_decades": 2.0, "rate_over_that_with_D_for_every_moving_H": 2.3}}, "electrons_in_HSE06": {"gap of GaAs, eV": 1.25, "start": {"iao_charges": {"H243": -0.24, "Al119": 1.28, "Al242": 0.99, "Al192": 1.16, "O188": -0.87}}, "top": {"iao_charges": {"H243": 0.19, "Al119": 1.0, "Al242": 0.75, "Al192": 1.15, "O188": -0.87}, "localised orbitals over the valence edge of GaAs": [{"eV": 1.25, "spin": "both", "filling": 0.0, "largest_shares": {"Al119": 0.15, "H243": 0.12, "Al242": 0.11, "As97": 0.07}}]}, "end": {"iao_charges": {"H243": 0.4, "Al119": 0.9, "Al242": 0.67, "Al192": 1.15, "O188": -0.87}}}, "ends_in_HSE06": {"start": [{"atom": "H243", "bonds_angstrom": {"Al119": 1.655, "Al242": 1.772}, "bond_angles_degrees": [129.3]}, {"atom": "Al119", "bonds_angstrom": {"H243": 1.655, "O241": 1.752, "O164": 1.774, "O238": 1.797}, "bond_angles_degrees": [96.6, 104.7, 106.4, 107.7, 112.7, 127.0]}, {"atom": "Al242", "bonds_angstrom": {"O155": 1.76, "H243": 1.772, "O188": 1.808, "As100": 2.371}, "bond_angles_degrees": [101.4, 101.8, 106.5, 107.3, 116.0, 121.5]}, {"atom": "Al192", "bonds_angstrom": {"O218": 1.763, "O126": 1.833, "O164": 1.86, "As103": 2.505}, "bond_angles_degrees": [104.1, 106.8, 108.8, 111.2, 112.2, 113.7]}, {"atom": "O188", "bonds_angstrom": {"Al242": 1.808, "Al134": 1.809, "Al144": 2.037}, "bond_angles_degrees": [112.2, 120.1, 127.6]}], "end": [{"atom": "H243", "bonds_angstrom": {"O228": 1.007}}, {"atom": "Al119", "bonds_angstrom": {"O164": 1.845, "O241": 1.848, "O238": 1.875, "Al242": 2.59}, "bond_angles_degrees": [89.5, 94.8, 99.2, 109.1, 119.4, 135.7]}, {"atom": "Al242", "bonds_angstrom": {"O155": 1.815, "O188": 1.891, "As100": 2.433, "Al119": 2.59}, "bond_angles_degrees": [88.3, 97.6, 109.9, 111.1, 112.5, 129.6]}, {"atom": "Al192", "bonds_angstrom": {"O218": 1.762, "O126": 1.836, "O164": 1.848, "As103": 2.502}, "bond_angles_degrees": [106.9, 107.7, 108.4, 110.3, 111.4, 112.2]}, {"atom": "O188", "bonds_angstrom": {"Al134": 1.807, "Al242": 1.891, "Al144": 1.968}, "bond_angles_degrees": [117.1, 119.9, 122.9]}]}, "near_atoms_in_HSE06_angstrom": {"start": {"H243": [0.42, -0.74, -1.37], "O228": [-0.26, 0.58, 1.54], "Al242": [-0.28, 0.77, -1.99], "Al119": [-0.34, -2.09, -0.8], "Al226": [0.59, -0.83, 1.84], "O241": [-0.55, -1.89, 0.93], "O155": [-1.88, 0.74, -1.25], "O188": [0.87, 2.01, -1.33], "Al114": [-1.05, 2.03, 1.6], "O129": [2.33, -1.09, 1.72], "O238": [-2.09, -2.13, -1.21], "O170": [2.85, 1.29, 0.66], "O201": [0.0, 3.34, 0.99], "O164": [0.84, -3.39, -1.01], "Al165": [3.51, -0.41, 0.38], "Al134": [0.02, 3.5, -0.78], "Al144": [2.89, 1.86, -1.18], "Al127": [-2.96, 2.3, -0.97], "O218": [3.47, -1.99, -0.56], "O131": [1.7, 2.48, 3.0], "O183": [-1.7, 3.69, -1.1], "As100": [-0.61, 0.5, -4.32], "Al123": [3.22, 1.86, 2.31], "Al192": [2.66, -3.32, -1.4], "Al190": [1.13, 4.0, 2.17], "O112": [1.03, 4.95, -0.92], "O237": [3.8, 3.41, -0.88], "O172": [0.44, -4.81, 1.43], "As101": [2.72, 2.68, -3.86], "H106": [1.64, 3.78, -3.69]}, "top, those over 0.1 Å from the start": {"H243": [0.0, 0.0, 0.0], "O228": [-0.15, 0.54, 1.19], "Al242": [-0.21, 0.63, -1.86], "Al119": [-0.27, -1.92, -0.72], "O241": [-0.55, -1.98, 1.06], "Al114": [-0.98, 2.03, 1.52], "O164": [0.87, -3.33, -0.9], "O131": [1.66, 2.58, 2.91], "Al190": [1.06, 4.23, 2.04], "O172": [0.48, -5.11, 1.45]}, "end, those over 0.1 Å from the start": {"H243": [1.08, 1.13, 1.06], "O228": [0.2, 0.75, 1.37], "Al242": [-0.16, 0.47, -1.85], "Al119": [-0.25, -1.93, -0.87], "Al226": [0.64, -0.92, 1.82], "Al114": [-0.95, 2.08, 1.56], "O170": [2.75, 1.27, 0.7], "O164": [0.87, -3.4, -0.88], "Al134": [0.06, 3.47, -0.89], "Al144": [2.88, 1.87, -1.3], "Al127": [-2.91, 2.26, -1.06], "O131": [1.69, 2.61, 2.93], "Al190": [1.08, 4.28, 2.03], "O172": [0.49, -5.15, 1.46]}}, "run_times": ["r²SCAN relaxation in our DFT code (242 atoms): 146 s on 16 vCPUs (AMD EPYC).", "r²SCAN single point with a search for lower states in our DFT code, 4 runs (242 atoms): 100 to 339 s each on 32 vCPUs (AMD EPYC, AMD EPYC 9755).", "sketches of the reaction's routes from a model of springs: 3 s on 2 vCPUs (Intel Xeon).", "searches for saddles and their ends with a learned potential, and not DFT (242 atoms): 90 s on one shared H100.", "r²SCAN single point in our DFT code, 4 runs (242 atoms): 62 to 117 s each on 16 vCPUs (AMD EPYC, Intel Xeon 6975P-C).", "r²SCAN relaxation of a reaction's end in our DFT code, 6 runs (242 atoms): 207 to 502 s each on 16 vCPUs (AMD EPYC 9R45, Intel Xeon).", "r²SCAN elastic band in our DFT code, 2 runs (242 atoms): 672 to 768 s each on 32 vCPUs (AMD EPYC, Intel Xeon).", "HSE06 relaxation in our DFT code (242 atoms): 32 s on one H200.", "HSE06 single point with a search for lower states in our DFT code (242 atoms): 48 s on one H200.", "HSE06 relaxation of a reaction's end in our DFT code, 2 runs (242 atoms): 199 to 252 s each on 32 vCPUs (AMD EPYC).", "HSE06 elastic band in our DFT code (242 atoms): 113 s on one H100.", "HSE06 single point with a search for lower states in our DFT code, 3 runs (242 atoms): 46 to 48 s each on one H100.", "HISS single point with a search for lower states in our DFT code, 3 runs (242 atoms): 62 to 63 s each on one H100.", "HISS single point with a search for lower states in our DFT code (242 atoms): 74 s on one H200.", "r²SCAN displacements of hydrogen in our DFT code, 3 runs (242 atoms): 272 to 589 s each on 16 vCPUs (AMD EPYC 9755, Intel Xeon)."]}